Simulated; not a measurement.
{"formula": "Ca3Cu2Zn2As4", "space_group": "P-3m1", "property": "lattice thermal conductivity", "of": {"temperature_K": 600}, "method": {"name": "the phonons' Boltzmann equation with three-phonon, four-phonon and isotope scattering, and wave-like tunnelling between branches, on forces from r²SCAN", "program": "The DFT code, phono3py 4.13 and FourPhonon 1.3, with our own scripts for the force constants", "known_error": "In our tests near 300 K, some in PBEsol, crystals that were too anharmonic for this method or had imaginary modes came out at 0.3 to 4 times the measured value."}, "notes": ["The crystal is taken as perfectly ordered, and any mixing of its elements on one kind of site, as in a solid solution, would usually lower the conductivity, and greatly if their masses differ widely.", "An element's sites are numbered in the order in which the structure lists them.", "Wavevectors q are in the reciprocal axes of the conventional cell."], "caution": "Some of these results are doubtful; see the notes after them.", "structure": {"cell": {"a": 4.155, "c": 14.911}, "sites": [["Ca", "1a", 0, 0, 0], ["Ca", "2c", 0, 0, 0.2661], ["Cu", "2d", "1/3", "2/3", 0.1347], ["Zn", "2d", "1/3", "2/3", 0.5616], ["As", "2d", "1/3", "2/3", 0.3876], ["As", "2d", "1/3", "2/3", 0.8669]], "relaxed_in": "r²SCAN", "starting_structure": "a calculated one from the Open Quantum Materials Database"}, "values": {"conductivity_W_per_m_K": null}, "ground_state": {"method": "r²SCAN", "program": "dft", "energy_above_hull_meV_per_atom": 0, "magnetic_order": "none"}, "notes_on_the_results": {"notes": ["The conductivity isn't settled, since in displacements as large as thermal motion's at 600 K the cubic forces are 31.7% of the harmonic ones, and we trust force constants of the lattice at rest only up to 30%. Its phonons' widths are on average 3.8% of their frequencies. The fitted force constants give no imaginary phonon.", "The solution itself came to 1.96 W/(m K), as a mean over directions. That and the figures below may be far off, and count as no values. In our tests, crystals that were too anharmonic mostly came out at 0.4 to 0.9 times their measured conductivities, but CuI at 4 times. The force constants were fitted to the forces in 92 randomly displaced supercells, without the long-range forces of Born charges, for which the crystal's gap in r²SCAN is too narrow.", "By direction, the solution came to 2.40 W/(m K) in the plane of a and b, and 1.08 along c.", "The heat capacity is 2.02 MJ/(m³ K). In displacements as large as classical thermal motion's, the cubic forces are 32% of the harmonic ones. The strongest bonds set that figure, which says little of a loosely held atom. Over all the modes, most of which carry little heat, the phonons' widths are on average 3.8% of their frequencies. Four-phonon collisions make 12% of the scattering of those that carry the heat.", "Half of the heat is carried by phonons below 53 cm⁻¹, and nine tenths below 117, in a spectrum that reaches 254. Half is carried by free paths of over 12 nm, in modes that hold 1.0% of the heat capacity. Half is carried by phonons that are faster than 2.5 km/s, and half by those that live longer than 4.9 ps. These medians follow whichever modes still carry the heat, so more scattering can raise them. Those figures are of the mean over directions. In the worst one, half of the heat is carried by modes that hold 0.15% of the heat capacity, and the carriers' velocities have a median component that way of 2.1 km/s, and their lifetimes a median of 8.5 ps. In the best, those are 0.91%, 1.9 km/s and 4.0 ps.", "By frequency, in steps of 20 cm⁻¹ from zero, the shares of the heat are 8, 27, 18, 17, 12, 8, 3 and 1%, with 5% above 160. By branch, counted from the lowest at each wavevector, the first 6 carry 15, 20, 18, 9, 10 and 4%, and the other 27 together 24%.", "These are the 8 modes with the largest shares of the heat on this mesh of 675 wavevectors, each with its number of equivalent wavevectors, its frequency, speed and lifetime, and their joint share: branch 3 at q = (1/15, 0, 0), ×6, 34 cm⁻¹, 5.3 km/s, 22 ps, 9.3%; branch 2 at q = (1/15, 0, 0), ×6, 20 cm⁻¹, 3.1 km/s, 32 ps, 4.8%; branch 5 at q = (0, 1/15, 1/3), ×6, 44 cm⁻¹, 4.6 km/s, 8.2 ps, 2.8%; branch 2 at q = (0, 1/15, 1/3), ×6, 28 cm⁻¹, 2.7 km/s, 21 ps, 2.5%; branch 1 at q = (1/15, 0, 1/3), ×6, 28 cm⁻¹, 2.7 km/s, 20 ps, 2.4%; branch 3 at q = (0, 0, 1/3), ×2, 31 cm⁻¹, 4.1 km/s, 19 ps, 2.4%; branch 5 at q = (1/15, 1/15, 1/3), ×12, 63 cm⁻¹, 4.3 km/s, 5.0 ps, 2.3%; branch 1 at q = (0, 1/15, 1/3), ×6, 26 cm⁻¹, 2.7 km/s, 18 ps, 2.1%. The modes nearest Γ also stand for the longer waves that the mesh misses, so their shares, and those of the lowest frequencies, depend on the mesh.", "It would be 14% higher without four-phonon scattering, the same with one isotope of each element, and 1% lower by relaxation times, which treat every collision as resisting the flow. Tunnelling between modes gives 12% of it, or 0.23 W/(m K), which is left out of the shares of the heat above. Our own correction for the longest sound waves, which phono3py's mesh samples poorly, gives 12% of the conductivity. In grains of 100 nm, whose walls scatter every phonon, it is 1.59 W/(m K), or 81% as much. That includes 0.23 W/(m K) of tunnelling, which was calculated again with the walls' scattering added to the modes' widths. Of the heat in those grains, tunnelling aside, half is carried below 64 cm⁻¹ and nine tenths below 130, and the lowest three branches carry 45%. With tunnelling, the conductivity within such a grain is 1.97 W/(m K) along a, 1.97 along b and 0.82 along c. Tunnelling isn't calculated again for the mean values without four-phonon scattering and with one isotope of each element, but is held at 0.23 W/(m K).", "By the fitted force constants, the lowest optical mode at Γ is 47 cm⁻¹, moving the atoms mostly perpendicular to c, with 47% of its kinetic energy on As (34% on As1 and 13% on As2), 28% on Zn, 14% on Ca (14% on Ca2) and 12% on Cu; and the lowest mode of the waves that double the cell, at A, is 26 cm⁻¹, moving the atoms mostly perpendicular to c, with 44% of its kinetic energy on As (31% on As2 and 12% on As1), 27% on Cu and 20% on Ca (11% on Ca2). Under 40 cm⁻¹ the fit can be off by tens of cm⁻¹, and can hide a weak instability. A mode can be low because its atoms are heavy, so these shares needn't show which atom is held most loosely.", "A separate calculation of its harmonic spectrum, by frozen waves, found no imaginary mode at its own wavevectors.", "The remaining notes are on the crystal's structure and ground state.", "In r²SCAN, a gap as narrow as this crystal's is often half the real one, or less."]}, "run_times": {"this_property": ["Drawing of randomly displaced supercells: 1 s on 4 vCPUs (AMD EPYC).", "r²SCAN single point, 96 runs: from 21 s (33 atoms, 32 k-points) to 95 s (55 atoms, 54 k-points) on 16 vCPUs (AMD EPYC), summing to 62 min.", "phono3py and FourPhonon, phonon Boltzmann transport with three-phonon scattering and randomly sampled four-phonon processes, after a fit of force constants to given forces (11 atoms, 675 three-phonon q-points): 2.7 min on 16 vCPUs (AMD EPYC).", "Together these used 17 vCPU-hours."]}}